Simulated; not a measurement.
{"formula": "LuBi(BO3)2", "space_group": "R-3", "property": "point defect", "of": {"defect": "N on O's site"}, "method": {"name": "r²SCAN supercell at one k-point, searched from several starting structures in PBEsol, corrected for its size, and set against HSE06's band edges", "program": "VASP 6.6.1, with our DFT code for the band edges and the permittivity, and pydefect 0.10.1 for the correction", "known_error": "Twenty-four acceptors' levels were 0.26 eV from measured ones on average, and mostly too deep; formation energies were 0.5 eV off for Schottky and Frenkel pairs, nearly all in halides, and a like calculation of neutral oxygen vacancies was 0.8 eV off."}, "notes": ["Charges from +3 to −1 were calculated, in a supercell of 60 atoms whose images lie 9.5 Å apart. There, at one mean-value k-point, away from Γ, VASP relaxed 16 defect structures with PBEsol, and then, with r²SCAN, the best at each charge that the defect held. A relaxation stops, often at its first step in the second functional, once it is predicted to gain under 4 meV more in the first or 8 meV in the second, and that gain is counted. One that runs out of steps may have up to 50 meV left. The size correction (after Kumagai and Oba) uses a static permittivity of 17.0 to 19.6 by axis.", "Only the nearest neighbours are listed, so longer bonds may be left out. In such a compound of Bi, HSE06's gap may be too wide as well as too narrow, and the levels' depths err with it. The edges' error also passes into the formation energies of charged states, and of those with a shallow or localised carrier.", "The remaining notes are on the crystal's structure and ground state.", "With spin–orbit coupling a gap in r²SCAN is usually too narrow, so it needn't be nearer the real one than the gap without."], "caution": "Some of these results are doubtful; see the notes after them.", "values": {"host_band_gap_eV": 5.25, "stable_charges": [1, 0, -1], "further_charges_may_be_stable": true, "transition_levels": [{"charges": "+1/0", "above_valence_band_eV": 0.82, "below_conduction_band_eV": 4.42}, {"charges": "0/-1", "above_valence_band_eV": 1.65, "below_conduction_band_eV": 3.6}], "formation_energy_with_fermi_level_at_valence_band_top_eV": {"+1": 2.77, "0": 3.59, "-1": 5.24}, "formation_energy_with_fermi_level_in_mid_gap_eV": 2.61, "growth_for_these_energies": {"favours_the_defect": "most", "chemical_potentials_from_elements_at_0_K_eV": {"N": -1.03, "O": -2.21}, "in_equilibrium_with": ["the phases into which the crystal would decompose, in its place", "elemental Bi", "N₂ gas at 1000 K and 1 bar", "solid Bi₄O₃(BO₃)₂ from the Materials Project", "solid Bi₃B₅O₁₂ from the Materials Project"]}, "unpaired_electrons": {"+1": 0, "0": 1, "-1": 0}, "capture_of_a_carrier": {"charge_before": 0, "captures": "electron", "zero_phonon_line_eV": 3.6, "relaxation_energy_eV": 1.17, "mean_phonon_energy_meV": 69, "huang_rhys_factor": 17.0, "classical_barrier_to_nonradiative_capture_eV": 1.27, "emission_peak_if_radiative_eV": 2.44, "emission_width_at_300_K_eV": 0.72}}, "structure": {"cell": {"a": 5.025, "c": 16.617}, "sites": [["Lu", "3a", 0, 0, 0], ["Bi", "3b", 0, 0, 0.5], ["B", "6c", 0, 0, 0.2528], ["O", "18f", 0.0215, 0.2844, 0.7473]], "relaxed_in": "r²SCAN", "starting_structure": "a calculated one, made by putting other elements into a structure from the Materials Project or the Crystallography Open Database and relaxing it with the learned potential PET-OMat"}, "ground_state": {"method": "r²SCAN", "program": "our DFT code", "energy_above_hull_meV_per_atom": 11, "magnetic_order": "none"}, "notes_on_the_results": {"notes": ["Aligned by the mean electrostatic potential, HSE06's valence-band top lies 0.61 eV below r²SCAN's, and its conduction-band bottom 0.27 eV above r²SCAN's, whose gap is 4.37 eV with the supercell's settings. These values leave out spin–orbit coupling, which narrows the ground state's gap by 0.92 eV. Unless it is said below, a deep level stays put while those edges move, so its depth changes by that edge's shift.", "At a charge of −1, it has 1 B at 1.42 Å, 1 Bi at 2.16 Å and 1 Lu at 2.23 Å, where O had 1 B at 1.38 Å and 1 Lu at 2.22 Å. At a charge of 0, with one unpaired electron and 71% of the atoms' spin on one N, it has 1 B at 1.44 Å, where O had 1 B at 1.38 Å. At a charge of +1, it has 1 B at 1.44 Å and 1 Bi at 2.15 Å, where O had 1 B at 1.38 Å. At a charge of +2, with one unpaired electron and 69% of the atoms' spin on one N, it has 1 B at 1.49 Å and 1 Bi at 2.24 Å, where O had 1 B at 1.38 Å and 1 Bi at 2.39 Å.", "At a charge of +3 it or the atoms near it can rearrange, but the best such structure that was found misses being stable by 0.49 eV where it comes nearest: it has 1 B at 1.46 Å, 1 O at 1.57 Å and 1 Bi at 2.27 Å, where O had 1 B at 1.38 Å and 1 Bi at 2.39 Å, and lies 0.3 Å off the site, and one O atom has moved 0.8 Å towards the defect's site.", "These energies put the crystal 11 meV per atom above its competing phases of other formulas, which is within the functional's error, so it is taken as level with them, which narrows the chemical potentials' range or fixes them.", "At a charge of 0 the defect can capture an electron from the conduction-band bottom, which frees 3.60 eV. The atoms then move, by 3.9 amu^½ Å in mass-weighted distance, and give 1.17 eV to phonons, so the emission peaks at 2.44 eV. Of that relaxation, 0.44 eV is the correction for the cell's size, mostly for the ions' polarisation beyond it. The motion and its forces are only those within the cell. By the forces that set off that motion, the phonons' mean energy is 69 meV, and so the Huang–Rhys factor is 17. That makes the band 0.67 eV wide at half its height in the cold, and 0.72 eV at 300 K. The two states' parabolas cross 1.3 eV up, which is the classical barrier to capture without light. Any error in HSE06's gap passes into these energies. Stiff modes rule the phonons' mean energy, so the Huang–Rhys factor is a lower bound. The electron is taken from its band's edge, though by this method it first traps itself in this crystal, by 1.15 eV, which would lower the zero-phonon line by as much. In our tests in GaN, this method's emission peaks were 0.15 to 0.9 eV too low.", "At a charge of +2, but for the move of the valence-band top to HSE06's, holes are bound hardly more deeply than in the perfect crystal, if at all, and may lie on the host. So that charge isn't counted. Whether a charge more positive than +1 is stable isn't known, since that turns on an energy that this method can't give.", "These numbers aren't settled, and are only for information. With the Fermi level at the valence-band top, the formation energy came out at 2.68 eV at a charge of +3 and 2.19 eV at +2. Counted from the valence-band top, the runs put the level (+2/+1) at 0.58 eV.", "N₂ and O₂ are taken as no richer than at 1000 K and 1 bar, and all else is at 0 K. With the Fermi level less than 0.01 eV below the conduction-band bottom its energy is below zero, so it would form until it had pushed the Fermi level back.", "The remaining notes are on the crystal's structure and ground state.", "Without spin–orbit coupling, a wide gap in r²SCAN of an oxide of Bi is typically within about 10% of the measured edge of absorption."]}, "run_times": {"this_property": ["Our DFT code, r²SCAN single point (10 atoms, 81 k-points): 4 s on 4 vCPUs (Intel Xeon).", "Our DFT code, HSE06 single point with band energies (10 atoms, 50 k-points, bands at 2 k-points): 34 s on 16 vCPUs (Intel Xeon).", "Our DFT code, r²SCAN single point with band energies (10 atoms, 196 k-points, bands at 4 k-points): 22 s on 4 vCPUs (Intel Xeon).", "Our DFT code, r²SCAN DFPT Γ-point phonons, permittivity and Born charges with their ground state (10 atoms, 81 k-points, further k-points of its own for the field's response): 17 s on 16 vCPUs (Intel Xeon).", "pydefect, finite-size charge corrections, 19 runs: 2 to 3 s each on 4 vCPUs, summing to 41 s.", "Its runs, timed or not, include those on the perfect crystal, and any on an element, but not those behind its hull of competing phases."]}}